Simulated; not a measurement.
{"step": "cyclo[CH(O)CH2CH2CHCHCH]* + O* → cyclo[CCHCH(O)CH2CH2CH]* + OH*", "face": "W(110)", "about": "Part of a network of reactions for the thermal atomic layer deposition of W on itself. The slab was cut from the crystal at rev-vdW-DF2's lattice (a = 3.172 Å), and is 6.7 Å thick, with its lowest 50% of atoms held. In rev-vdW-DF2's tests of this slab with Cl, CO and an adatom, a finer k-mesh than the energies' moved an energy of adsorption by up to 0.04 eV (2.1%), a wider cell (where the site was the same) by 0.010 eV (0.5%), and more held layers by 0.02 eV (0.8%), where the percentages are of those energies' mean size.", "method": "Plane-wave PAW DFT in our DFT code. rev-vdW-DF2 made the structures and vibrations, from starts that learned potentials proposed, and r²SCAN+rVV10, optB88-vdW and RPBE are single points on those structures. optB88-vdW is close kin to rev-vdW-DF2, so their agreement shows little, and RPBE has no dispersion, so it binds large fragments too weakly. A star marks what is adsorbed. Each fragment is alone in its cell on a clean face, where a film that grows is crowded and rough. Energies are electronic, with no zero-point energy unless they say so. The slab is W64, with its lowest 32 atoms held, in a cell of 1.14 nm² by 25 Å, with a dipole correction. Its k-mesh is 3×3 for structures and 3×3 for energies, which are extrapolated from a Gaussian smearing of 0.2 eV. Each energy had a search for lower electronic states. rev-vdW-DF2's also tested for a magnet, and the other methods have spin only where it found one. Wavenumbers are with the slab held still, so by the reduced mass the stretch of a bond to one of its atoms is too low, by up to about half where that atom is much the lighter. Reactants and products are each at their lowest found, and apart, from runs that aren't among those timed here. Atoms count as bonded within 1.22 times the sum of their covalent radii plus 0.1 Å, and hollows of different stacking aren't told apart.", "search": "The learned potential PET-MAD began 18 scans and 40 guesses with the bonds half made, and refined the lowest, which it also tried at 24 other places. Another learned potential climbed from 32 copies of the lowest tops. DFT tried 2 of the lowest paths, and a lower one may exist. Moves between sites and conformers are taken to be faster than the step. One calculator jumped between all these structures, which is the likely cause of any warning on its trajectory's energy.", "known_errors": ["Against 15 barriers of small molecules on Ru, Rh, Ir and NiAl, derived from measurements (three are those of functionals that match molecular beams, one of them RPBE), the mean absolute error was 0.41 eV (46% of the mean size) in rev-vdW-DF2, 0.50 (55%) in r²SCAN+rVV10, 0.35 (39%) in optB88-vdW and 0.16 (18%) in RPBE. On average rev-vdW-DF2 put the 7 from the gas 0.56 eV (77%) too low, the 5 splittings on the surface 0.29 eV (31%) too low and the 3 recombinations 0.28 eV (22%) too high. In rev-vdW-DF2, 29 differences between them of over 0.2 eV (0.87 on average) were 58% off, and 86% had the right sign. So rev-vdW-DF2 missed our pass mark (0.2 eV and 25%, with differences under 50% off and 85% right in sign). RPBE met it. Trends between faces are barely tested. No measured case had a halogen, a precursor or a large ligand, or was on Mo or a silicide.", "A random 162 steps were searched again on PET-MAD alone, about three times as hard and from another seed. In rev-vdW-DF2 its top was over 0.1 eV lower (about 14% of a typical barrier) in 24, and that much higher in 11. Only 10 of the lower ones were converged saddles that lead to the products, and those were at most 0.5 eV lower.", "As a test of the program alone, VASP made r²SCAN+rVV10 single points on the same structures for 1099 steps of smaller fragments without spin. Its barriers differed from our DFT code's by a mean 0.004 eV (0.6% of their mean size), and by at most 0.03."], "outcome": "The top is a saddle that was converged on DFT's forces, with a negative curvature along its mode. DFT relaxations from its two sides gave the structures before and after it. Those could stop at 0.05 eV/Å, so either may be a shelf and no true minimum.", "top_above_the_reactants_eV": {"rev-vdW-DF2": 1.49, "r²SCAN+rVV10": 1.62, "optB88-vdW": 1.54, "RPBE": 1.52, "range": "0.13 eV, 8% of their mean size (0.13 eV without RPBE)"}, "reaction_energy_eV": {"rev-vdW-DF2": 0.7, "r²SCAN+rVV10": 0.71, "optB88-vdW": 0.73, "RPBE": 0.69, "range": "0.04 eV, 6% of their mean size (0.03 eV without RPBE)", "signs": "agree"}, "rates": {"about": "By transition-state theory, at kT/h over the highest in free energy of the top and the two sides, with no tunnelling, diffusion or count of equivalent paths. Where two fragments meet, a constant is per site, and is to be multiplied by both coverages. The adsorbate's atoms vibrate harmonically on a rigid slab, with imaginary modes and those under 50 cm⁻¹ raised to that, which understates the entropy of what is loosely bound.", "°C": [200, 300, 400], "forward": {"rev-vdW-DF2_zero_point_change_to_the_top_eV": -0.13, "rev-vdW-DF2_prefactor_over_the_top_at_300_°C_per_s": "1.0e+13", "log10_rate_constant_per_s": {"rev-vdW-DF2": [-1.6, 1.0, 2.8], "r²SCAN+rVV10": [-2.9, -0.1, 1.9], "optB88-vdW": [-2.1, 0.6, 2.5], "RPBE": [-1.9, 0.7, 2.6], "range": [1.3, 1.1, 0.9], "range_without_RPBE": [1.3, 1.1, 0.9]}}, "backward": {"rev-vdW-DF2_zero_point_change_to_the_top_eV": -0.13, "rev-vdW-DF2_prefactor_over_the_top_at_300_°C_per_s": "4.8e+12", "log10_rate_constant_per_s": {"rev-vdW-DF2": [5.6, 6.8, 7.7], "r²SCAN+rVV10": [4.4, 5.8, 6.9], "optB88-vdW": [5.3, 6.6, 7.6], "RPBE": [5.1, 6.5, 7.4], "range": [1.2, 1.0, 0.8], "range_without_RPBE": [1.2, 1.0, 0.8]}}}, "in_rev-vdW-DF2": {"apart": {"cyclo[CH(O)CH2CH2CHCHCH]*": "O to 2 W; C to 1 W; C to 3 W; C to 2 W; H to 1 W", "O*": "O to 3 W", "OH*": "O to 3 W", "cyclo[CCHCH(O)CH2CH2CH]*": "O to 2 W; C to 1 W; C to 3 W; C to 2 W; H to 1 W"}, "along_the_path": {"before": {"eV_against_the_top_on_the_structures_mesh": -1.25, "parting_C6–H7_Å": 1.11, "forming_H7–O16_Å": 2.26, "bonded": "O to 2 W; C to 1 W; C to 2 W (×2); H to 1 W; O to 3 W"}, "top": {"eV_against_the_top_on_the_structures_mesh": 0.0, "parting_C6–H7_Å": 1.62, "forming_H7–O16_Å": 1.25, "bonded": "O to 2 W; C to 1 W; C to 3 W; H to 1 W (×2); C to 2 W; O to 3 W"}, "after": {"eV_against_the_top_on_the_structures_mesh": -0.62, "parting_C6–H7_Å": 3.06, "forming_H7–O16_Å": 0.98, "bonded": "O to 2 W (×2); C to 1 W; C to 3 W; C to 2 W; H to 1 W"}}, "at_the_top": {"bonds_to_the_slab_Å": {"O1–W(s)": [2.08, 2.14], "C4–W(s)": [2.23], "C6–W(s)": [2.19, 2.44, 2.63], "H7–W(s)": [2.02], "C8–W(s)": [2.23, 2.45], "H9–W(s)": [2.01], "O16–W(s)": [2.05, 2.2, 2.31]}, "own_bonds_Å": {"O1–C2": 1.47, "C2–C4": 1.51, "C4–C6": 1.47, "C6–C8": 1.51, "C8–H9": 1.16, "C8–C10": 1.55, "C2–C13": 1.53, "C10–C13": 1.54, "H7–O16": 1.25}, "bader_charge_e": -2.46, "bader_charges_e": {"O1": -1.09, "C2": 0.42, "C4": -0.24, "C6": -0.57, "C8": -0.35, "C10": 0.05, "C13": 0.05, "O16": -1.12}, "work_function_eV": {"clean": 5.02, "with_it": 4.23}, "d_band_centre_of_the_bonded_atoms_when_clean_eV": 0.0, "largest_move_of_a_slab_atom_Å": 0.16, "wavenumbers_cm-1": "1494i 128 135 159 194 246 285 303 316 332 394 441 468 483 540 601 624 729 768 774 799 864 883 910 963 993 1000 1032 1058 1134 1162 1186 1234 1247 1285 1288 1311 1366 1424 1430 1439 2330 2925 2945 2955 2967 2991 3023", "structure_Å": "O1 0.00 0.00 1.69; C2 -0.16 -0.98 2.78; H3 0.85 -1.22 3.16; C4 -0.85 -2.21 2.23; H5 -0.71 -3.13 2.81; C6 -2.19 -1.90 1.71; H7 -3.11 -3.24 1.83; C8 -2.71 -0.50 1.91; H9 -3.86 -0.53 1.95; C10 -2.32 0.23 3.22; H11 -3.14 0.12 3.95; H12 -2.25 1.31 3.01; C13 -1.01 -0.28 3.84; H14 -1.21 -1.01 4.63; H15 -0.45 0.55 4.29; O16 -3.53 -4.33 1.40; W(s) -1.48 0.10 0.15; W(s) 1.32 0.03 0.09; W(s) -0.54 -2.60 0.06; W(s) -3.35 -2.53 -0.04; W(s) -4.21 0.08 0.07; W(s) -2.30 -5.20 0.00; W(s) -5.10 -5.09 0.07"}}, "run_times": ["a search for a fragment's poses with the learned potential PET-MAD (79 atoms): 658 s on 16 vCPUs (Intel Xeon).", "a search for a step's saddles with the learned potential PET-MAD (80 atoms): 1,949 s on 16 vCPUs (Intel Xeon).", "rev-vdW-DF2 search for a saddle and its ends in our DFT code, with the learned potential PET-MAD choosing the steps (80 atoms): 1,232 s on 16 vCPUs (AMD EPYC).", "rev-vdW-DF2 relaxation of a slab in our DFT code (64 atoms): 78 s on 16 vCPUs (Intel Xeon).", "rev-vdW-DF2 single point on a slab in our DFT code, with a search for lower electronic states, 3 runs (64 to 80 atoms): 122 to 483 s each on 16 vCPUs (AMD EPYC, Intel Xeon).", "r²SCAN+rVV10 single point on a slab in our DFT code, with a search for lower electronic states, 2 runs (64 to 80 atoms): 151 to 372 s each on 16 vCPUs (AMD EPYC, Intel Xeon).", "optB88-vdW single point on a slab in our DFT code, with a search for lower electronic states, 2 runs (64 to 80 atoms): 45 to 83 s each on 16 vCPUs (AMD EPYC).", "RPBE single point on a slab in our DFT code, with a search for lower electronic states, 2 runs (64 to 80 atoms): 29 to 90 s each on 16 vCPUs (AMD EPYC, Intel Xeon).", "searches for saddles and their ends with a learned potential, and not DFT (80 atoms): 20 s on one shared H100.", "rev-vdW-DF2 force constants of an adsorbate by finite differences in our DFT code, 3 runs (80 atoms): 2,240 to 3,408 s each on 16 vCPUs (Intel Xeon)."]}